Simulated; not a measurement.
{"formula": "PuICl6", "space_group": "C2/m", "property": "electric field gradients and quadrupole couplings", "method": {"name": "r²SCAN+rVV10", "program": "dft", "known_error": "In our tests on 74 crystals, none a known magnet or with a U, 83 quadrupole couplings lay typically 10% from the measured ones, but small ones can be far off, and in four salts with nearly degenerate d orbitals Fe's Mössbauer splittings were mostly 1.6 to 3 times too large."}, "notes": ["The gradients are for atoms at rest. Vzz is the tensor's principal value of largest size. A coupling is the size of eQVzz/h, for the isotope's tabulated quadrupole moment Q (Stone, IAEA, INDC(NDS)-0833, 2021). A site's number counts its element's sites in the structure's order.", "Spin–orbit coupling is left out, which can move the gradients at and beside Pu and I. In our tests it moved some heavy elements' by next to nothing, and Bi's in Bi₂Se₃ by over half.", "The gradients are those of the magnetic state, whose order, uneven filling of the orbitals or slight distortion can give a site a gradient or an asymmetry that the structure's symmetry forbids. Where it makes a site's atoms differ, the largest is given. An NQR line leaves out the hyperfine field of that order, which would split it.", "The remaining notes are on the crystal's structure and ground state.", "A partly filled 5f shell has several states in r²SCAN, and a calculation can end in one that is up to 0.1 eV per atom above the lowest, with another gap and another ranking of the magnetic orders.", "r²SCAN puts the filled 5f levels of plutonium too high and the empty ones too low, so the real gap may be much wider than r²SCAN's, as it was by 1.5 to 2 eV in our tests of three dioxides.", "The ground state's band edges weren't searched for again with spin–orbit coupling, so its gap with that may be too wide. The ground state's two gaps alone don't show whether spin–orbit coupling has inverted the bands.", "r²SCAN+rVV10 can choose the wrong magnetic order, or give one to a crystal that really has none."], "caution": "Some of these results are doubtful; see the notes after them.", "structure": {"cell": {"a": 15.474, "b": 9.38, "c": 10.914, "beta": 133.71}, "sites": [["Pu", "4e", 0.25, 0.25, 0], ["I", "4f", 0.25, 0.25, 0.5], ["Cl", "4i", 0.1486, 0, 0.4089], ["Cl", "4i", 0.2276, 0, 0.0905], ["Cl", "8j", 0.0672, 0.3186, 0.9305], ["Cl", "8j", 0.1265, 0.1793, 0.7033]], "relaxed_in": "r²SCAN+rVV10", "starting_structure": "a calculated one from the Alexandria database"}, "values": {"sites": {"Pu": {"Vzz_1e21_V_per_m2": null}, "I": {"Vzz_1e21_V_per_m2": 185, "asymmetry": 0.05, "isotope": "127I", "quadrupole_coupling_size_MHz": 3072, "highest_NQR_line_MHz": 921}, "Cl1": {"Vzz_1e21_V_per_m2": 23.8, "asymmetry": 0.86, "Vzz_axis": "along b", "isotope": "35Cl", "quadrupole_coupling_size_MHz": 47.0, "highest_NQR_line_MHz": 26.2}, "Cl2": {"Vzz_1e21_V_per_m2": 7.86, "asymmetry": 0.81, "Vzz_axis": "along b", "isotope": "35Cl", "quadrupole_coupling_size_MHz": 15.5, "highest_NQR_line_MHz": 8.57}, "Cl3": {"Vzz_1e21_V_per_m2": 8.65, "asymmetry": 0.31, "Vzz_axis": "towards a neighbouring Pu", "isotope": "35Cl", "quadrupole_coupling_size_MHz": 17.1, "highest_NQR_line_MHz": 8.69}, "Cl4": {"Vzz_1e21_V_per_m2": 8.64, "asymmetry": 0.37, "Vzz_axis": "towards a neighbouring Pu", "isotope": "35Cl", "quadrupole_coupling_size_MHz": 17.1, "highest_NQR_line_MHz": 8.73}}}, "ground_state": {"method": "r²SCAN+rVV10", "program": "dft", "energy_above_hull_meV_per_atom": 173, "magnetic_order": "antiferromagnetic"}, "notes_on_the_results": {"notes": ["In 10²¹ V/m², Vzz comes out as +25.7 (asymmetry 0.20) at Pu. That isn't given as a value, since the f shell may be partly filled, and this calculation can't be relied on for which of its orbitals are filled.", "By Löwdin's projections, Cl1's p orbital along the axis of Vzz holds 1.48 electrons, and the two across it 1.87 each on average; Cl3's p orbital along the axis of Vzz holds 1.62 electrons, and the two across it 1.78 each on average; Cl4's p orbital along the axis of Vzz holds 1.62 electrons, and the two across it 1.78 each on average. These counts move charge from anions to cations, so they compare only between sites with like neighbours, and to about 0.03 electron. In our tests such counts followed large changes of a gradient, but not always those of about 10%.", "Where the asymmetry is near 1, Vzz's sign and axis say little.", "The remaining notes are on the crystal's structure and ground state.", "The crystal's relaxation moved far from the starting structure.", "The ground state's moments on plutonium are the spins alone, without the orbital moments that spin–orbit coupling brings. The real moments on plutonium, and their order, may be quite different, or they may vanish."]}, "run_times": {"this_property": ["r²SCAN+rVV10 single point with electric field gradients (32 atoms, 32 k-points, spin-polarised): 22 min on 16 vCPUs (Intel Xeon).", "r²SCAN+rVV10 single point (32 atoms, 32 k-points, spin-polarised): 17 min on 16 vCPUs (Intel Xeon).", "Together these used 10 vCPU-hours."]}}